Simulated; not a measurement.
{"material": "P6₃/mmc Hf(10-11) on P6₃/mcm Sc₅Ge₃(10-10)", "family": "joints between two conductors", "design": {"substrate": "Sc5Ge3", "film": "Hf", "fit": 1}, "method": "One abrupt interface between two stoichiometric slabs in vacuum, at 0 K, with the film strained to the substrate. Indices are on the axes of each space group's standard setting. Each crystal was relaxed beforehand in r²SCAN+rVV10 in VASP. The learned potential PET-MAD ranked its faces and endings, and with D3 chose the arrangement, and but for magnetic metals and some other magnets set the film's thinning and inner displacements and each slab's far face, which DFT holds as they are. r²SCAN+rVV10 in our DFT code (PAW, 480 eV, dipole correction) relaxed up to 6 Å on each side of the interface, and the same atoms of each slab alone, for up to three pairs of endings. The values are those of the pair with the highest work of separation less the cost of its two cuts, which is the potential's less what the bare slabs gain in DFT.", "check_against_measurements": {"summary": "The works were compared with published values for 30 pairs. The 6 pairs of solid elements, whose values rest on estimated surface energies, were 0.27 J/m² off (root mean square), but the 24 of a metal on a carbide, nitride or boride, mostly measured as liquid drops and then raised by 28% (the median by which the solid metals' calculated surface energies exceed their liquids' measured surface tensions), were 1.3 J/m² too high on average, and their differences hardly beat predicting none (1.15 against 1.26 J/m²). The work functions of 41 faces, nearly all of elements, were 0.31 eV off, and 0.11 eV too low on average. Works between other compounds, and the distance, are unchecked. About a fifth of the library was added after this comparison: most of its magnets, ordered alloys and semimetals, every crystal of over 24 atoms, and those with Pr, Nd or a noble gas.", "properties": {"work of separation": {"bar": "missed, with an error in a change of 1.18 J/m², against a bar of 0.45 and 1.44 for predicting no change", "least_change_taken_as_resolved": "1.45 J/m²"}, "contact potential": {"bar": "missed, with an error in a change of 0.41 eV, against a bar of 0.30 and 0.82 for predicting no change", "least_change_taken_as_resolved": "0.45 eV"}}}, "warnings": ["Nothing tests whether the two crystals would react, or whether this interface could be grown. Other faces, endings or oxygen contents can give very different values."], "substrate": {"formula": "Sc5Ge3", "space_group": "P6_3/mcm", "lattice_lengths_A": [7.926, 7.926, 5.889], "face": "(10-10)", "cells_in_the_ending": 1, "outer_planes_before_relaxing": "Ge₂, Sc₂ at 0.4 Å, Sc₂ at 1.0 Å, Sc₂Ge₂ at 2.7 Å", "bare_work_function_eV": 4.6}, "film": {"formula": "Hf", "space_group": "P6_3/mmc", "lattice_lengths_A": [3.183, 3.183, 5.022], "face": "(10-11)", "cells_in_the_ending": 1, "outer_planes_before_relaxing": "Hf, Hf at 0.4 Å, Hf at 2.4 Å, Hf at 2.8 Å", "note": "The lattice lengths are the unstrained crystal's, and the bare levels the strained film's.", "bare_work_function_eV": 3.96}, "fit": "5 cells of Hf(10-11) on 2 of Sc₅Ge₃(10-10), with [1-543] along [1-213], in 93.4 Å² and 114 atoms; the film is strained by +2.8% and −0.4% in the plane and −0.8% along its normal", "values": {"work_of_separation_J_per_m2": 3.11, "shortest_distance_across_A": 2.72, "contact_potential_eV": -0.64}, "standard_errors": {}, "definitions": {"work_of_separation_J_per_m2": "The energy to part the interface into two relaxed slabs, with the film still strained.", "shortest_distance_across_A": "The shortest distance between an atom of the substrate and one of the film.", "contact_potential_eV": "The film's work function less the substrate's, on the bare faces that join."}, "search": ["the learned potential PET-MAD, with D3's dispersion, relaxed 30 placings of 3 pairs of endings, and has a work of separation of 3.29 J/m² for this one", "Sc₅Ge₃ ends, before relaxing and in one cell of its face, in Ge₂, Sc₂ at 0.4 Å, Sc₂ at 1.0 Å, Sc₂Ge₂ at 2.7 Å", "Hf ends, before relaxing and in one cell of its face, in Hf, Hf at 0.4 Å, Hf at 2.4 Å, Hf at 2.8 Å"], "other_endings": ["in the same DFT with Sc₅Ge₃ ending in Sc₂Ge₂, Sc₂ at 1.7 Å, Sc₂ at 2.3 Å, Ge₂ at 2.7 Å, which ranks 0.25 J/m² behind: contact potential +0.68 eV and work of separation 2.89 J/m² (its joined cell's furthest atom, of Sc, moved 0.55 Å)", "in the same DFT with Sc₅Ge₃ ending in Sc₂, Sc₂ at 0.6 Å, Ge₂ at 1.0 Å, Ge₂ at 2.5 Å, which ranks 0.37 J/m² behind: contact potential +0.78 eV and work of separation 2.79 J/m² (its joined cell's furthest atom, of Hf, moved 0.62 Å)"], "bonding": "shortest distance across 2.72 Å (Hf–Ge, the film's atom first); contacts within 1.17 times their covalent radii and 0.7 Å of both atoms' shortest: Hf–Ge 12.9 per nm² at 2.72–3.11 Å, Hf–Sc 11.8 per nm² at 2.89–3.60 Å", "structure": {"cell_A": [[5.889, 7.926, 0.0], [-5.889, 7.926, 0.0], [0.0, 0.0, 38.4]], "symbols": "Ge Ge Sc Sc Sc Sc Sc Sc Ge Ge Sc Sc Sc Sc Ge Ge Ge Ge Sc Sc Sc Sc Sc Sc Ge Ge Sc Sc Sc Sc Ge Ge Ge Ge Sc Sc Sc Sc Sc Sc Ge Ge Sc Sc Sc Sc Ge Ge Ge Ge Sc Sc Sc Sc Sc Sc Ge Ge Sc Sc Sc Sc Ge Ge Hf Hf Hf Hf Hf Hf Hf Hf Hf Hf Hf Hf Hf Hf Hf Hf Hf Hf Hf Hf Hf Hf Hf Hf Hf Hf Hf Hf Hf Hf Hf Hf Hf Hf Hf Hf Hf Hf Hf Hf Hf Hf Hf Hf Hf Hf Hf Hf Hf Hf", "substrate_atoms": 64, "positions_from_the_learned_potential_A": [[-1.46, 13.58, 7.2], [1.48, 2.27, 7.2], [-0.0, 7.93, 7.64], [2.94, 7.92, 7.64], [1.46, 4.88, 8.05], [-1.48, 10.97, 8.05], [-1.47, 13.81, 9.87], [1.47, 2.04, 9.87], [-1.47, 8.83, 9.87], [1.47, 7.02, 9.87], [-1.48, 10.95, 11.52], [1.47, 4.9, 11.52], [0.0, 0.0, 12.14], [-2.94, 7.93, 12.14], [1.47, 2.4, 12.55], [-1.47, 13.45, 12.55], [-1.47, 9.48, 14.01], [1.47, 6.37, 14.01], [-0.0, 3.96, 14.42], [-2.94, 11.89, 14.42], [-4.42, 8.87, 15.04], [4.41, 6.98, 15.06], [-1.45, 9.81, 16.69], [1.48, 6.0, 16.73], [-1.56, 12.77, 16.67], [1.51, 3.09, 16.66], [4.34, 6.96, 18.54], [-4.38, 8.9, 18.38], [-0.01, 3.75, 18.83], [-2.91, 11.72, 18.95], [1.51, 6.23, 19.51], [-1.22, 9.52, 19.35], [-1.46, 5.65, 7.2], [1.48, 10.2, 7.2], [-0.0, 0.0, 7.64], [-2.94, 7.92, 7.64], [1.46, 12.81, 8.05], [-1.48, 3.04, 8.05], [-1.47, 5.88, 9.87], [1.47, 9.97, 9.87], [4.41, 8.83, 9.87], [-4.42, 7.02, 9.87], [-1.48, 3.02, 11.52], [1.47, 12.83, 11.52], [-0.0, 7.93, 12.14], [2.94, 7.93, 12.14], [1.47, 10.33, 12.55], [-1.47, 5.52, 12.55], [4.42, 9.48, 14.01], [-4.42, 6.37, 14.01], [-0.0, 11.89, 14.42], [2.94, 11.89, 14.42], [1.46, 8.86, 15.05], [-1.46, 6.98, 15.06], [4.35, 9.8, 16.69], [-4.38, 6.06, 16.65], [-1.44, 4.83, 16.68], [1.5, 11.01, 16.66], [-1.43, 6.92, 18.53], [1.44, 8.91, 18.52], [0.03, 12.04, 18.74], [-2.96, 4.1, 18.89], [-4.36, 6.42, 19.25], [4.02, 9.53, 19.35], [-3.3, 11.02, 31.2], [-0.65, 3.1, 30.85], [1.26, 4.69, 28.98], [-1.93, 4.68, 28.51], [-0.11, 3.1, 26.52], [2.61, 4.69, 26.12], [-1.52, 4.7, 24.13], [1.24, 3.09, 23.72], [3.01, 4.77, 21.76], [-0.13, 4.77, 21.51], [2.59, 6.27, 31.2], [-0.65, 6.27, 30.85], [1.26, 7.86, 28.98], [-1.93, 7.85, 28.51], [-0.11, 6.27, 26.52], [2.61, 7.86, 26.12], [-1.51, 7.87, 24.05], [1.24, 6.29, 23.77], [3.05, 7.84, 21.53], [-0.12, 7.81, 21.35], [2.59, 9.44, 31.2], [-0.65, 9.44, 30.85], [1.26, 11.03, 28.98], [-1.93, 11.02, 28.51], [-0.11, 9.44, 26.52], [2.61, 11.03, 26.12], [-1.5, 11.01, 24.1], [1.26, 9.42, 23.7], [3.07, 10.96, 21.72], [-0.1, 10.96, 21.47], [-3.3, 4.68, 31.2], [-0.65, 12.61, 30.85], [-4.63, 6.27, 28.98], [3.96, 6.27, 28.51], [-0.11, 12.61, 26.52], [-3.28, 6.27, 26.12], [4.39, 6.28, 24.09], [1.24, 12.6, 23.73], [-2.87, 6.22, 21.61], [-0.14, 14.13, 21.39], [-3.3, 7.85, 31.2], [5.24, 7.85, 30.85], [-4.63, 9.44, 28.98], [3.96, 9.44, 28.51], [5.78, 7.86, 26.52], [-3.28, 9.44, 26.12], [4.4, 9.43, 24.07], [-4.63, 7.85, 23.69], [-2.89, 9.47, 21.59], [-0.06, 1.51, 21.33]], "relaxed_positions_A": [[-1.46, 13.58, 7.2], [1.48, 2.27, 7.2], [-0.0, 7.93, 7.64], [2.94, 7.92, 7.64], [1.46, 4.88, 8.05], [-1.48, 10.97, 8.05], [-1.47, 13.81, 9.87], [1.47, 2.04, 9.87], [-1.47, 8.83, 9.87], [1.47, 7.02, 9.87], [-1.48, 10.95, 11.52], [1.47, 4.9, 11.52], [0.0, 0.0, 12.14], [-2.94, 7.93, 12.14], [1.47, 2.4, 12.55], [-1.47, 13.45, 12.55], [-1.47, 9.48, 14.01], [1.47, 6.37, 14.01], [0.0, 3.96, 14.42], [-2.94, 11.89, 14.42], [-4.42, 8.89, 15.03], [4.42, 6.98, 15.06], [-1.45, 9.8, 16.7], [1.49, 6.02, 16.74], [-1.56, 12.77, 16.69], [1.52, 3.09, 16.68], [4.39, 6.94, 18.59], [-4.35, 8.88, 18.43], [-0.02, 3.8, 18.83], [-2.93, 11.76, 18.96], [1.51, 6.25, 19.55], [-1.26, 9.53, 19.37], [-1.46, 5.65, 7.2], [1.48, 10.2, 7.2], [-0.0, 0.0, 7.64], [-2.94, 7.92, 7.64], [1.46, 12.81, 8.05], [-1.48, 3.04, 8.05], [-1.47, 5.88, 9.87], [1.47, 9.97, 9.87], [4.41, 8.83, 9.87], [-4.42, 7.02, 9.87], [-1.48, 3.02, 11.52], [1.47, 12.83, 11.52], [0.0, 7.93, 12.14], [2.94, 7.93, 12.14], [1.47, 10.33, 12.55], [-1.47, 5.52, 12.55], [4.42, 9.48, 14.01], [-4.42, 6.37, 14.01], [0.0, 11.89, 14.42], [2.94, 11.89, 14.42], [1.47, 8.87, 15.05], [-1.46, 6.97, 15.06], [4.36, 9.8, 16.71], [-4.39, 6.07, 16.67], [-1.44, 4.83, 16.69], [1.5, 11.01, 16.66], [-1.43, 6.9, 18.57], [1.45, 8.94, 18.55], [0.02, 11.99, 18.72], [-2.96, 4.08, 18.85], [-4.39, 6.36, 19.27], [4.06, 9.54, 19.37], [-3.36, 11.02, 31.25], [-0.71, 3.09, 30.9], [1.2, 4.68, 29.03], [-1.99, 4.68, 28.56], [-0.17, 3.1, 26.57], [2.55, 4.68, 26.17], [-1.55, 4.7, 24.17], [1.17, 3.1, 23.79], [3.02, 4.77, 21.83], [-0.12, 4.73, 21.57], [2.53, 6.26, 31.25], [-0.71, 6.26, 30.9], [1.2, 7.85, 29.03], [-1.99, 7.85, 28.56], [-0.17, 6.27, 26.57], [2.55, 7.85, 26.17], [-1.53, 7.85, 24.12], [1.19, 6.27, 23.81], [3.1, 7.86, 21.57], [-0.14, 7.81, 21.4], [2.53, 9.43, 31.25], [-0.71, 9.43, 30.9], [1.2, 11.02, 29.03], [-1.99, 11.02, 28.56], [-0.17, 9.44, 26.57], [2.55, 11.02, 26.17], [-1.54, 11.02, 24.15], [1.21, 9.42, 23.74], [3.05, 10.95, 21.76], [-0.12, 10.99, 21.52], [-3.36, 4.68, 31.25], [-0.71, 12.6, 30.9], [-4.69, 6.27, 29.03], [3.9, 6.26, 28.56], [-0.17, 12.61, 26.57], [-3.34, 6.27, 26.17], [4.37, 6.28, 24.15], [1.18, 12.59, 23.78], [-2.87, 6.22, 21.64], [-0.11, 14.15, 21.46], [-3.36, 7.85, 31.25], [5.18, 7.85, 30.9], [-4.69, 9.44, 29.03], [3.9, 9.44, 28.56], [5.72, 7.85, 26.57], [-3.34, 9.44, 26.17], [4.37, 9.42, 24.09], [-4.69, 7.85, 23.76], [-2.89, 9.49, 21.66], [-0.02, 1.52, 21.4]], "largest_force_eV_per_A": 0.021}, "run_times": ["structure search with the learned potential PET-MAD and D3 (114 atoms): 215 s on 16 vCPUs (AMD EPYC).", "r²SCAN+rVV10 relaxation of a slab in our DFT code, 7 runs (50 to 114 atoms): 64 to 784 s each on 16 vCPUs (AMD EPYC, Intel Xeon).", "r²SCAN+rVV10 single point of a slab in our DFT code, 7 runs (50 to 114 atoms): 63 to 839 s each on 16 vCPUs (AMD EPYC, Intel Xeon)."]}